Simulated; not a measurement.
{"formula": "Si2CN4", "space_group": "Aea2", "property": "a dopant's or impurity's charge states, levels and formation energy", "of": {"defect": "Ce on Si's site"}, "series": ["Guests on Si's site in Si2CN4 (Aea2)", "Ce on Si's site in different crystals"], "results": {"r²SCAN": {"method": {"name": "r²SCAN supercell at one k-point, searched from several starting structures in PBEsol, corrected for its size, and set against HSE06's band edges, with the energies of the states that are stable or nearly so from a larger supercell of 168 atoms", "program": "VASP 6.6.1 for the supercells and the alignment of the band edges, and our DFT code for the host's permittivities, gap in HSE06 and competing phases, with our own scripts for the search, the relaxations and the size correction", "known_error": "Levels of a 4f shell weren't checked against measurement. In r²SCAN, Eu's lay 1.1 and 2.9 eV nearer the valence band, in two crystals, than an empirical model of spectra puts them. Localised holes have come out as much as 0.8 eV too deep, which for Zn in Ga₂O₃ was 108% of the measured depth. Formation energies were checked only for 8 interstitial 3d metals in Si, and were 0.43 eV (16%) from measured ones on average, and mostly too low.", "formation_energies": "They are VASP's, all lowered by 0.02 eV, which is our DFT code's difference from it on single points at a charge of −1, each with its own elements. That is because VASP's PAW files here are lighter."}, "values": {"host_band_gap_in_HSE06_eV": 5.77, "stable_charges": [1, 0, -1, -3], "transition_levels": [{"charges": "+1/0", "rests_on": "the carrier's orbital in the distorted cell without it, which avoids self-interaction", "above_valence_band_eV": 0.6, "below_conduction_band_eV": 5.17, "kind": "hole localised at the defect"}, {"charges": "0/-1", "above_valence_band_eV": 2.65}, {"charges": "-1/-3", "above_valence_band_eV": 5.07, "below_conduction_band_eV": 0.7}], "formation_energy_with_fermi_level_at_valence_band_top_eV": {"+1": 1.81, "0": 2.41, "-1": 5.06, "-2": 10.43, "-3": 15.21}, "formation_energy_with_fermi_level_in_mid_gap_eV": 2.18, "growth_for_these_energies": {"chemical_potentials_from_elements_at_0_K_eV": {"Ce": -4.87, "Si": -2.98}, "in_equilibrium_with": ["the phases into which the crystal would decompose, in its place", "elemental C", "solid Ce₂(CN₂)₃ from the Materials Project", "solid Si₃N₄ from the Materials Project"]}, "unpaired_electrons": {"+1": 1, "0": 0, "-1": 1, "-3": 1}, "capture_of_a_carrier": {"charge_before": 0, "captures": "electron", "relaxation_energy_eV": 0.9, "mean_phonon_energy_meV": 91, "huang_rhys_factor": null, "classical_barrier_to_nonradiative_capture_eV": 1.37, "emission_peak_if_radiative_eV": 2.22, "emission_width_at_300_K_eV": 0.69}}, "bader_charges": {"method": "Bader's partition of r²SCAN's density in our DFT code, on VASP's structures and spins, in units of e. They are usually much smaller than formal charges.", "by_the_cell's_charge": {"0": {"guest": 2.22, "atom_that_it_replaces": 3.25, "nearest_neighbours": [{"element": "N", "count": 4, "mean_charge": -1.95, "in_the_perfect_crystal": -2.26}]}, "−1": {"guest": 2.04, "atom_that_it_replaces": 3.25, "nearest_neighbours": [{"element": "C", "count": 1, "mean_charge": 1.59, "in_the_perfect_crystal": 1.94}, {"element": "N", "count": 4, "mean_charge": -2.05, "in_the_perfect_crystal": -2.26}]}, "−3": {"guest": 1.99, "atom_that_it_replaces": 3.25, "nearest_neighbours": [{"element": "N", "count": 4, "mean_charge": -2.05, "in_the_perfect_crystal": -2.26}]}}}, "second_code": {"method": "Our DFT code repeated the stable states in r²SCAN as single points on VASP's structures and spins, with its own PAW files and its own energies of the elements. It then searched each for a lower electronic state, with the spin free and the atoms held. The structures, the band edges, any change in a larger supercell and any hydrogen-like estimate are taken from the first calculation, so those aren't checked. For a localised carrier only the closed shell at its structure was repeated, since its energy is taken from that.", "levels_above_valence_band": {"(+1/0)": {"VASP_eV": 0.6, "dft_eV": 0.61, "difference_as_percent_of_the_gap": 0.2}, "(0/−1)": {"VASP_eV": 2.65, "dft_eV": 2.62, "difference_as_percent_of_the_gap": -0.6}, "(−1/−3)": {"VASP_eV": 5.07, "dft_eV": 5.1, "difference_as_percent_of_the_gap": 0.6}}, "formation_energy_from_the_elements_in_mid_gap": {"VASP_eV": 0.3, "dft_eV": 0.28, "difference_as_percent": -6.0}, "search_by_charge": {"0": "It found no state more than 0.05 eV lower.", "−1": "It found no state more than 0.05 eV lower.", "−3": "It found no state more than 0.05 eV lower."}}, "g0w0": {"method": "Our DFT code ran G₀W₀ from r²SCAN, without spin–orbit coupling, on the host's own cell, with a k-mesh of 3×3×3, and on the defect's closed shells, with the supercell's 84 sites and one k-point. A closed shell's quasiparticle gives the level with the atoms held, and our own code corrects that for the cell's size, taking its charge as a point. VASP's energy of the relaxation that follows is added where an electron leaves, and subtracted where one arrives. A level that takes several electrons at once is the mean of its steps. These levels weren't converged in the cell's size or checked against measurements, and a d or f level can depend strongly on the functional from which G₀W₀ starts.", "host's_gap_eV": 7.07, "levels": {"(0/−1)": {"r²SCAN's_level_as_percent_of_HSE06's_gap": 46, "doubt": "Our DFT code warned of this quasiparticle, or it mixes several of r²SCAN's orbitals.", "G₀W₀'s_level_above_its_valence_band_eV": 2.8, "as_percent_of_its_gap": 40, "steps": [{"from_charge": 0, "to_charge": -1, "G₀W₀'s_level_with_the_atoms_held_eV": 3.7, "r²SCAN's_relaxation_energy_eV": 0.9}]}}}}, "HSE06": {"method": {"name": "HSE06 supercell at one k-point, with the atoms relaxed from where r²SCAN left them after a search in PBEsol, and also from where the other hybrid did, and corrected for its size, with r²SCAN's changes of energy in a larger supercell of 168 atoms", "program": "Our DFT code, after the semilocal runs in VASP 6.6.1, with our own scripts for the search, the relaxations and the size correction", "known_error": "Levels of a 4f shell weren't checked against measurement. In r²SCAN, Eu's lay 1.1 and 2.9 eV nearer the valence band, in two crystals, than an empirical model of spectra puts them. It usually binds a localised hole less deeply than the study in r²SCAN does."}, "values": {"host_band_gap_eV": 5.78, "stable_charges": [1, 0, -1, -3], "transition_levels": [{"charges": "+1/0", "above_valence_band_eV": 0.27, "below_conduction_band_eV": 5.51}, {"charges": "0/-1", "above_valence_band_eV": 2.19, "below_conduction_band_eV": 3.6}, {"charges": "-1/-3", "above_valence_band_eV": 5.07, "below_conduction_band_eV": 0.72}], "capture_of_a_carrier": {"charge_before": 0, "captures": "electron", "zero_phonon_line_eV": 3.6, "relaxation_energy_eV": 1.1, "mean_phonon_energy_meV": 94, "huang_rhys_factor": null, "classical_barrier_to_nonradiative_capture_eV": 1.4, "emission_peak_if_radiative_eV": 2.49, "emission_width_at_300_K_eV": 0.78}}}, "DD-RSH-CAM": {"method": {"name": "DD-RSH-CAM supercell at one k-point, with the atoms relaxed from where r²SCAN left them after a search in PBEsol, and also from where the other hybrid did, and corrected for its size, with r²SCAN's changes of energy in a larger supercell of 168 atoms", "program": "Our DFT code, after the semilocal runs in VASP 6.6.1, with our own scripts for the search, the relaxations and the size correction", "known_error": "Levels of a 4f shell weren't checked against measurement. In r²SCAN, Eu's lay 1.1 and 2.9 eV nearer the valence band, in two crystals, than an empirical model of spectra puts them. Localised holes have come out over 1 eV too deep, which for Li in MgO is over 150% of the measured depth."}, "values": {"host_band_gap_eV": 7.46, "stable_charges": [4, 1, 0, -1, -3], "transition_levels": [{"charges": "+4/+1", "above_valence_band_eV": 0.47, "below_conduction_band_eV": 6.98}, {"charges": "+1/0", "above_valence_band_eV": 1.11, "below_conduction_band_eV": 6.35}, {"charges": "0/-1", "above_valence_band_eV": 2.93, "below_conduction_band_eV": 4.53}, {"charges": "-1/-3", "above_valence_band_eV": 6.14, "below_conduction_band_eV": 1.32}], "capture_of_a_carrier": {"charge_before": 0, "captures": "electron", "zero_phonon_line_eV": 4.53, "relaxation_energy_eV": 1.36, "mean_phonon_energy_meV": 95, "huang_rhys_factor": null, "classical_barrier_to_nonradiative_capture_eV": 1.86, "emission_peak_if_radiative_eV": 3.17, "emission_width_at_300_K_eV": 0.87}}}}, "formation_energy_from_the_elements_in_mid_gap": {"about": "The guest comes from its element at 0 K, and any atom that it replaces returns to its own, so no compound limits their chemical potentials. The Fermi level is in the middle of HSE06's gap, and each method has its own lowest charge there. The elements have r²SCAN's structures and magnetic orders in each method, but for weak moments and moves worth under 0.05 eV, and any change that r²SCAN found in a larger supercell is added in each. Unless it's noted otherwise, the r²SCAN and rev-vdW-DF2 values are VASP's, shifted by our DFT code's difference from it on single points in r²SCAN. The HSE06 value comes from the same code and supercells as its levels, with no dispersion forces. The rev-vdW-DF2 value comes from single points in VASP on r²SCAN's structures and spins, at each charge within 0.5 eV of the lowest in r²SCAN. HSE06's and rev-vdW-DF2's formation energies haven't been checked against measurements. The charge in mid-gap is −1 in r²SCAN, −1 in HSE06, 0 in rev-vdW-DF2. HSE06's value rests on elemental Ce, and a hybrid is poorly suited to a metal with partly filled d bands.", "r²SCAN": {"program": "VASP, shifted towards our DFT code", "charge": -1, "energy_eV": 0.28}, "HSE06": {"program": "our DFT code", "charge": -1, "energy_eV": -0.29, "by_charge_with_fermi_level_at_valence_band_top_eV": {"+1": 0.15, "0": 0.42, "−1": 2.6, "−3": 12.74}}, "rev-vdW-DF2": {"program": "VASP, shifted towards our DFT code", "charge": 0, "energy_eV": 0.5}, "agreement": {"on_the_sign": "they disagree", "spread_eV": 0.79, "spread_as_percent_of_the_mean_size": 221}}, "explaining_quantities": {"about": "These are for the first supercell, and the charges that came out stable, except those whose energy is only an estimate. Each functional relaxes from the last one's structure, and stops once it's predicted to gain under 8 meV more (16 in r²SCAN, after its first step), so distances may be a few hundredths of an Å off its own minimum, or still the last one's. One k-point can split bonds that should be equal, by as much as 6% for a soft centre in a narrow gap, and so a splitting of that size doesn't show a real distortion. A guest's move off its site may be false too. Orbitals are Kohn–Sham ones at the supercell's one k-point, which misses the band edges, and count from that functional's own valence-band top with no correction for the cell's charge, so they aren't transition levels. The nearest atoms needn't all be bonded.", "host_band_edges_on_r²SCAN's_structure_with_the_mean_potentials_aligned": {"r²SCAN": {"valence_band_top_eV": 0.0, "conduction_band_bottom_eV": 4.94}, "HSE06": {"valence_band_top_eV": -0.61, "conduction_band_bottom_eV": 5.17}}, "host_static_permittivity_in_r²SCAN_principal_values": [5.0, 5.1, 8.9], "r²SCAN": {"moments_and_shares": "within VASP's atomic spheres", "nearest_atoms_of_the_replaced_atom_Å": {"N": [1.69, 1.72, 1.73, 1.73]}, "by_charge": {"+1": {"nearest_atoms_Å": {"N": [2.15, 2.22, 2.25, 2.59]}, "guest_off_its_site_Å": 1.03, "largest_move_of_a_host_atom_Å": 1.29, "percent_of_the_trapped_carrier_on_the_guest": 10}, "0": {"nearest_atoms_Å": {"N": [2.19, 2.22, 2.28, 2.3]}, "guest_off_its_site_Å": 0.79, "largest_move_of_a_host_atom_Å": 1.45, "the_cell's_moment_μB": 0, "highest_filled_orbital": {"eV": -0.02, "percent_on_the_guest": 5}, "lowest_empty_orbital": {"eV": 1.57, "percent_on_the_guest": 99}}, "-1": {"nearest_atoms_Å": {"N": [2.3, 2.34, 2.39, 2.52, 2.81], "C": [2.7]}, "guest_off_its_site_Å": 0.98, "largest_move_of_a_host_atom_Å": 1.81, "the_cell's_moment_μB": 1, "moment_on_the_guest_μB": 0.97, "highest_filled_orbital": {"eV": 2.72, "percent_on_the_guest": 99}, "lowest_empty_orbital": {"eV": 3.76, "percent_on_the_guest": 99}}, "-3": {"nearest_atoms_Å": {"N": [2.27, 2.34, 2.34, 2.48], "C": [2.78]}, "guest_off_its_site_Å": 0.9, "largest_move_of_a_host_atom_Å": 1.83, "the_cell's_moment_μB": 1, "moment_on_the_guest_μB": 0.99, "highest_filled_orbital": {"eV": 2.64, "percent_on_the_guest": 100}, "lowest_empty_orbital": {"eV": 3.74, "percent_on_the_guest": 99}}}}, "HSE06": {"moments_and_shares": "Hirshfeld's and Voronoi's, in our DFT code", "nearest_atoms_of_the_replaced_atom_Å": {"N": [1.69, 1.72, 1.73, 1.73]}, "by_charge": {"+1": {"nearest_atoms_Å": {"N": [2.13, 2.2, 2.23, 2.6]}, "guest_off_its_site_Å": 1.02, "largest_move_of_a_host_atom_Å": 1.24, "the_cell's_moment_μB": 1, "moment_on_the_guest_μB": 0.0, "highest_filled_orbital": {"eV": -0.08, "percent_on_the_guest": 1}, "lowest_empty_orbital": {"eV": 1.62, "percent_on_the_guest": 4}}, "0": {"nearest_atoms_Å": {"N": [2.15, 2.2, 2.24, 2.26]}, "guest_off_its_site_Å": 0.73, "largest_move_of_a_host_atom_Å": 1.39, "the_cell's_moment_μB": 0, "highest_filled_orbital": {"eV": -0.04, "percent_on_the_guest": 2}, "lowest_empty_orbital": {"eV": 3.22, "percent_on_the_guest": 95}}, "-1": {"nearest_atoms_Å": {"N": [2.3, 2.34, 2.37, 2.51, 2.84], "C": [2.71]}, "guest_off_its_site_Å": 0.96, "largest_move_of_a_host_atom_Å": 1.81, "the_cell's_moment_μB": 1, "moment_on_the_guest_μB": 1.0, "highest_filled_orbital": {"eV": 1.33, "percent_on_the_guest": 97}, "lowest_empty_orbital": {"eV": 5.69, "percent_on_the_guest": 38}}, "-3": {"nearest_atoms_Å": {"N": [2.27, 2.32, 2.33, 2.47], "C": [2.8]}, "guest_off_its_site_Å": 0.86, "largest_move_of_a_host_atom_Å": 1.79, "the_cell's_moment_μB": 1, "moment_on_the_guest_μB": 1.0, "highest_filled_orbital": {"eV": 1.5, "percent_on_the_guest": 0}, "lowest_empty_orbital": {"eV": 5.47, "percent_on_the_guest": 7}}}}, "DD-RSH-CAM": {"moments_and_shares": "Hirshfeld's and Voronoi's, in our DFT code", "nearest_atoms_of_the_replaced_atom_Å": {"N": [1.69, 1.72, 1.73, 1.73]}, "by_charge": {"+4": {"nearest_atoms_Å": {"N": [2.07, 2.17, 2.49, 2.51], "C": [2.59]}, "guest_off_its_site_Å": 2.27, "largest_move_of_a_host_atom_Å": 1.4, "the_cell's_moment_μB": 0, "highest_filled_orbital": {"eV": -0.06, "percent_on_the_guest": 0}, "lowest_empty_orbital": {"eV": 4.81, "percent_on_the_guest": 10}}, "+1": {"nearest_atoms_Å": {"N": [2.11, 2.16, 2.21, 2.61]}, "guest_off_its_site_Å": 0.98, "largest_move_of_a_host_atom_Å": 1.18, "the_cell's_moment_μB": 1, "moment_on_the_guest_μB": 0.0, "highest_filled_orbital": {"eV": -0.05, "percent_on_the_guest": 3}, "lowest_empty_orbital": {"eV": 3.68, "percent_on_the_guest": 3}}, "0": {"nearest_atoms_Å": {"N": [2.15, 2.16, 2.18, 2.23]}, "guest_off_its_site_Å": 0.59, "largest_move_of_a_host_atom_Å": 1.33, "the_cell's_moment_μB": 0, "highest_filled_orbital": {"eV": 0.0, "percent_on_the_guest": 2}, "lowest_empty_orbital": {"eV": 6.19, "percent_on_the_guest": 83}}, "-1": {"nearest_atoms_Å": {"N": [2.29, 2.33, 2.35, 2.48], "C": [2.76]}, "guest_off_its_site_Å": 0.88, "largest_move_of_a_host_atom_Å": 1.81, "the_cell's_moment_μB": 1, "moment_on_the_guest_μB": 1.0, "highest_filled_orbital": {"eV": 0.28, "percent_on_the_guest": 1}, "lowest_empty_orbital": {"eV": 7.4, "percent_on_the_guest": 32}}, "-3": {"nearest_atoms_Å": {"N": [2.29, 2.32, 2.33, 2.43], "C": [2.86]}, "guest_off_its_site_Å": 0.8, "largest_move_of_a_host_atom_Å": 1.73, "the_cell's_moment_μB": 1, "moment_on_the_guest_μB": 1.0, "highest_filled_orbital": {"eV": 1.46, "percent_on_the_guest": 0}, "lowest_empty_orbital": {"eV": 7.16, "percent_on_the_guest": 5}}}}}, "structure": {"host": {"relaxed_in": "r²SCAN", "relaxed_by": "our DFT code", "cell": {"a": 5.467, "b": 13.926, "c": 4.85}, "sites": [["Si", "8b", 0.097, 0.2023, 0], ["C", "4a", 0, 0, 0.0491], ["N", "8b", 0.0282, 0.0856, 0.0553], ["N", "8b", 0.1257, 0.228, 0.6543]], "starting_structure": "a calculated one from the Materials Project"}, "defect_in_r²SCAN": {"supercell_vectors_Å": [[10.935, 0.0, 0.0], [5.467, -6.963, -7.274], [5.467, 6.963, -7.274]], "the_16_nearest_atoms_from_the_guest_by_charge_Å": {"+1": [["N", 0.74, 1.39, -1.47], ["N", -0.74, 1.74, 1.16], ["N", 0.01, -1.27, 1.86], ["N", 2.11, 1.02, 1.12], ["C", 0.02, -2.37, 1.32], ["N", 2.1, -0.85, -1.53], ["N", -1.94, 1.73, -1.26], ["N", -2.54, -0.8, -1.6], ["Si", -2.21, 2.18, 0.41], ["Si", 2.21, 0.81, -2.08], ["Si", -0.53, 2.29, -2.11], ["N", 0.05, -3.34, 0.59], ["Si", -0.51, 2.08, 2.81], ["C", 2.56, -1.99, -1.71], ["Si", 2.24, 0.77, 2.83], ["C", -2.6, -2.02, -1.74]], "0": [["N", 0.5, 1.32, -1.67], ["N", -1.02, 1.72, 0.97], ["N", 1.89, 0.87, 0.93], ["N", -0.26, -1.41, 1.79], ["C", -0.28, -2.46, 1.18], ["N", 1.9, -0.91, -1.78], ["N", -2.22, 1.62, -1.47], ["Si", 1.96, 0.76, -2.3], ["Si", -2.48, 2.07, 0.2], ["Si", -0.79, 2.18, -2.3], ["Si", 1.98, 0.68, 2.61], ["Si", -0.78, 2.03, 2.61], ["N", -0.25, -3.39, 0.37], ["Si", 2.99, 1.94, 0.17], ["N", 0.47, 1.1, 3.36], ["N", -2.97, -0.9, -1.88]], "-1": [["N", 0.51, 1.46, -1.71], ["N", -0.98, 1.9, 0.95], ["N", 1.96, 1.02, 0.92], ["N", -0.26, -1.41, 2.07], ["C", -0.26, -2.34, 1.32], ["N", 1.98, -0.74, -1.85], ["N", -0.23, -3.12, 0.33], ["Si", 1.96, 0.95, -2.32], ["N", -2.22, 1.86, -1.51], ["Si", -2.42, 2.27, 0.17], ["Si", -0.75, 2.35, -2.31], ["Si", 2.03, 0.87, 2.59], ["Si", -0.74, 2.21, 2.56], ["N", -2.97, -0.69, -1.92], ["N", 0.51, 1.29, 3.34], ["C", 2.39, -1.89, -1.99]], "-3": [["N", 0.56, 0.99, -1.97], ["N", 1.98, 0.98, 0.76], ["N", -0.97, 1.97, 0.81], ["N", -0.2, -1.61, 1.87], ["C", -0.18, -2.54, 1.11], ["N", -2.15, 1.71, -1.67], ["Si", -0.62, 2.07, -2.46], ["Si", 2.03, 0.83, 2.43], ["Si", -2.4, 2.24, -0.01], ["N", -0.14, -3.34, 0.15], ["Si", 2.14, 0.69, -2.56], ["N", 0.51, 1.25, 3.15], ["Si", -0.77, 2.29, 2.46], ["Si", 3.01, 2.06, -0.02], ["N", -3.07, -0.8, -2.01], ["N", 2.8, -0.8, -2.48]]}}}, "notes": {"on all the methods": ["Charges from +4 to −4 were calculated, in a supercell of 84 atoms whose images lie 10.9 Å apart. There, at one mean-value k-point, away from Γ, VASP relaxed 131 defect structures with PBEsol, and then, with r²SCAN, the best at each charge that the defect held. A relaxation stops, often at its first step in the second functional, once it is predicted to gain under 4 meV more in the first or 8 meV in the second (16 after its first step), and that gain is counted. One that runs out of steps may have up to 50 meV left. The size correction (after Kumagai and Oba) uses a static permittivity of 5.0 to 8.9 by axis. Of the structures in PBEsol, 60 began from random distortions, at charges of +1, 0, −1, −2 and −3, and three of these came to no usable end. Where PBEsol left other forms near the best there, the lowest few were relaxed in r²SCAN too. Last, ten in PBEsol began from the best structure of a nearby charge. That stage, with its finds carried to nearby charges, lowered the first supercell's own state by 0.41 eV at −3. Since the first supercell's size can decide between close structures, two more of them, at charges of 0 and −3, were relaxed in r²SCAN in a larger one too. No clearly lower state came of that.", "An electron that might trap itself beside it wasn't sought.", "Only the nearest neighbours are listed, so longer bonds may be left out.", "Every value leaves out spin–orbit coupling, which in r²SCAN hardly changes the host's gap.", "The host was relaxed with its symmetry kept. On a coarser k-mesh that both codes took, VASP's gap with the supercell's PAW files differs from our DFT code's in HSE06 by +0.001 eV (+0.0%), and in DD-RSH-CAM by +0.026 eV (+0.4%).", "DD-RSH-CAM's share of exact exchange comes from the electronic permittivity in r²SCAN, and wasn't made self-consistent. Fitted to the screening in the random-phase approximation on r²SCAN's bands, its inverse range is 1.31 Å⁻¹.", "The search can still miss a lower structure. In 91 settled defects of a random sample, twelve further random starting structures at each charge that they held lowered the least energy at some Fermi level by over 0.1 eV in 11, in r²SCAN's first supercell. The median of those falls was 0.4 eV (17% of the gap), and the largest 1.9 eV. Counting unstable charges too, 27 of 424 states fell by over 0.1 eV. This record's values include no such further random structures.", "At a charge of −3, the stage with random starts replaced the search's earlier state, for a gain of under 0.5 eV. That earlier state may not have gone on to any larger supercell or hybrid, where it could be the lower. ", "To scale any error here, 0.1 eV is 1.7% of this crystal's gap in HSE06. The tests and other runs of ours that the methods' notes cite mostly used earlier builds of the programs."], "on r²SCAN": ["Aligned by the mean electrostatic potential, HSE06's valence-band top lies 0.61 eV below r²SCAN's, and its conduction-band bottom 0.23 eV above r²SCAN's, whose gap is 4.94 eV with the supercell's settings. Unless it is said below, a deep level stays put while those edges move, so its depth changes by that edge's shift.", "With r²SCAN, VASP also relaxed the states that are stable or nearly so in a larger supercell, of 168 atoms whose images lie 13.9 Å apart, and corrected them likewise. That changed their energies by +0.03 eV at +1, +0.06 eV at +1 with the hole trapped, +0.02 eV at 0, +0.02 eV at −1, +0.03 eV at −2 and 0.00 eV at −3. The results include those changes, while the structures and the relaxation that follows a capture are the first cell's. Any other charge takes the change of the nearest one that was repeated without a trapped carrier. Counting from the valence-band top, the first cell alone gave (+1/0) at 0.63 eV; (0/−1) at 2.65 eV; (−1/−3) at 5.08 eV.", "At the level (+1/0) the hole is localised on a single N (one with 1 Ce and 2 Si neighbours). Its energy is taken from the orbital that it empties, in the distorted cell with that orbital filled, since r²SCAN would spread it out, and moves with the valence-band top from r²SCAN to HSE06. The level (−1/−3) takes more than one electron at once (negative U), and there the charge −2 lies 0.30 eV higher.", "At a charge of 0, it has 4 N at 2.19 to 2.30 Å, where Si had 4 N at 1.69 to 1.73 Å, and lies 0.8 Å off the site, and one N atom has moved 1.4 Å away from the defect's site. At a charge of −1, with one unpaired electron and 98% of the atoms' spin on one Ce, it has 4 N at 2.30 to 2.52 Å and 1 C at 2.70 Å, where Si had 4 N at 1.69 to 1.73 Å and 1 C at 2.88 Å, and lies 1.0 Å off the site, and one N atom has moved 1.8 Å away from the defect's site. At a charge of −3, with one unpaired electron and 97% of the atoms' spin on one Ce, it has 4 N at 2.27 to 2.48 Å, where Si had 4 N at 1.69 to 1.73 Å, and lies 0.9 Å off the site, and one N atom has moved 1.8 Å away from the defect's site. At a charge of +1 the defect has the localised hole. 59% of its orbital is on one N, with 10% on one Ce nearby. The N's 2 bonds to Si, of 1.70 Å, lengthen by 0.03 Å, and its bond to Ce, of 2.28 Å, lengthens by 0.32 Å.", "By these energies the crystal can't form from N₂ at 1000 K and 1 bar (−1.03 eV for N), so, of the growths that its competing phases allow, the one that needs the least of that gas is taken, whether or not it is the best. These energies put the crystal 82 meV per atom above its competing phases of other formulas, so it is taken as level with them, which narrows the chemical potentials' range or fixes them.", "The atoms then move, by 2.9 amu^½ Å in mass-weighted distance, and give 0.90 eV to phonons, so the emission peaks at 2.22 eV. Of that relaxation, 0.27 eV is the correction for the cell's size, mostly for the ions' polarisation beyond it. The motion and its forces are only those within the cell. By the forces that set off that motion, the phonons' mean energy is 91 meV. That makes the band 0.67 eV wide at half its height in the cold, and 0.69 eV at 300 K. The two states' parabolas cross 1.4 eV up, which is the classical barrier to capture without light. Any error in HSE06's gap passes into these energies. Stiff modes rule the phonons' mean energy, and far softer ones the atoms' motion, so that Huang–Rhys factor can't be trusted. This isn't the light of a transition within Ce's own d or f shells, which wasn't calculated. The electron is taken from its band's edge, though by this method it first traps itself in this crystal, by 1.38 eV, which would lower the zero-phonon line by as much. In our tests of an earlier version of this method in GaN, emission peaks were 0.15 to 0.9 eV too low, or 4 to 26% of its gap.", "At a charge of −4 at least one starting structure didn't settle, or moved atoms too far out for this cell, and is left out. Where Ce has a partly filled d or f shell, its levels are less sure, since r²SCAN misplaces such a shell. Spin–orbit coupling is left out, though it is strong in the f shell of Ce.", "By this method a hole also traps itself in the perfect crystal, by 0.30 eV, so no more than the rest of its depth binds it to the defect.", "By these runs those charges are never stable, and in a larger cell the defect may not keep them.", "With the Fermi level less than 0.71 eV below the conduction-band bottom its energy is below zero, so it would form until it had pushed the Fermi level back. No growth is in equilibrium with so unstable a crystal. ", "The supercell's shape and volume were held, and the strain around this Ce reaches its images, so the formation energies may be too high or too low.", "By this method, the last electron at a charge of −3 is bound hardly more deeply, if at all, than one that traps itself in the perfect crystal, which gains 1.38 eV with its self-interaction avoided. So it may belong or pass to the host, and that charge may not be stable. HSE06 often makes so wide a gap too narrow, by a few tenths of an eV or, in the widest, by over 2 eV, so levels may lie further from one edge or both than is given, and one just inside the true gap may be missed. The edges' error also passes into the formation energies of charged states, and of those with a shallow or localised carrier.", "The chemical potentials rest on energies at 0 K in r²SCAN, by our DFT code, of the elements, the host and any competing phases, each relaxed within its symmetry and searched for lower magnetic states in small cells. Those phases were picked from lists of known and predicted crystals by earlier calculations and learned potentials' estimates, so one may have been missed. Unmeasured cells that seem to be only the host with a little of the guest weren't counted.", "The potentials depend on a compound of which our lists have no measured structure. If it isn't really so stable, the defect would usually cost less."], "on HSE06": ["Our DFT code then relaxed the perfect cell and eleven of the defect's structures in HSE06, on the same lattice. The perfect cell's atoms moved by up to 0.01 Å, which gained 0.07 eV, and the defect's structures were given the same moves beforehand. The valence-band top and the gap of 5.78 eV are HSE06's by our DFT code for the crystal's own cell, whose atoms were relaxed likewise, but on a k-mesh and with its symmetry kept. That widened the gap by 0.01 eV.", "At each structure's end our DFT code searched for a lower electronic state, with the net spin free. The atoms were held in that search, so it can miss a state that is lower only once they have moved. For the states that count it found none more than 0.03 eV lower.", "At a charge of 0 the defect was also relaxed from the structure and spin that it has in DD-RSH-CAM, which gave no clearly lower state that it holds tightly.", "With r²SCAN, VASP also relaxed the states that are stable or nearly so in a larger supercell, of 168 atoms whose images lie 13.9 Å apart, and corrected them likewise. That changed their energies by +0.06 eV at +1, +0.02 eV at 0, +0.02 eV at −1, +0.03 eV at −2 and 0.00 eV at −3. HSE06 wasn't run in that cell, and its energies at those charges are given the same changes. Any other charge takes the change of the nearest one that was repeated without a trapped carrier. Where its own hole is spread and not trapped, that state takes the change of the one without it.", "As the Fermi level rises through the gap, the defect's charge goes from +1 to 0, then −1, then −3. (+1/0) lies 0.27 eV above the valence-band top and 5.51 eV below the conduction-band bottom. (0/−1) lies 2.19 eV above the valence-band top and 3.60 eV below the conduction-band bottom. (−1/−3) lies 5.07 eV above the valence-band top and 0.72 eV below the conduction-band bottom. It takes more than one electron at once (negative U), and there the charge −2 lies 0.41 eV higher.", "Counting from the valence-band top, the study from r²SCAN's energies, in HSE06's gap of 5.77 eV on r²SCAN's structure, has (+1/0) at 0.60 eV; (0/−1) at 2.65 eV; (−1/−3) at 5.07 eV. That study's energy at a charge of +1 isn't plain r²SCAN's, whose self-interaction tends to spread a carrier. The trapped hole's energy is taken from its orbital, as calculated in the same structure without that carrier.", "At a charge of 0, it has 4 N at 2.15 to 2.26 Å, where Si had 4 N at 1.69 to 1.73 Å, and lies 0.7 Å off the site, and one N atom has moved 1.4 Å away from the defect's site. At a charge of +1, with one unpaired electron and 69% of the atoms' spin on one N, it has 3 N at 2.13 to 2.23 Å, where Si had 4 N at 1.69 to 1.73 Å (of which 1 N is now 2.60 Å away), and lies 1.0 Å off the site, and one N atom has moved 1.2 Å away from the defect's site. At a charge of −1, with one unpaired electron and 99% of the atoms' spin on one Ce, it has 4 N at 2.30 to 2.51 Å and 1 C at 2.71 Å, where Si had 4 N at 1.69 to 1.73 Å and 1 C at 2.87 Å, and lies 1.0 Å off the site, and one N atom has moved 1.8 Å away from the defect's site. At a charge of −3, with one unpaired electron and 99% of the atoms' spin on one Ce, it has 4 N at 2.27 to 2.47 Å, where Si had 4 N at 1.69 to 1.73 Å, and lies 0.9 Å off the site, and one N atom has moved 1.8 Å away from the defect's site.", "The defect's own relaxation in HSE06 gained 0.37 eV at +4, 0.09 eV at +3, 0.07 eV at +2, 0.06 eV at +1, 0.06 eV at 0, 0.04 eV at −1, 0.03 eV at −2, 0.03 eV at −3 and 0.09 eV at −4. With self-interaction taken out, the study in r²SCAN traps a hole 0.60 eV from the valence-band top, at a charge of +1. Methods can differ by half an eV or more on such a carrier, even on one structure.", "At a charge of 0 the defect can capture an electron from the conduction-band bottom, which frees 3.60 eV. The atoms then move, by 3.4 amu^½ Å in mass-weighted distance, and give 1.10 eV to phonons, so the emission peaks at 2.49 eV. Of that relaxation, 0.28 eV is the correction for the cell's size, mostly for the ions' polarisation beyond it. The motion and its forces are only those within the cell. By the forces that set off that motion, the phonons' mean energy is 94 meV. That makes the band 0.76 eV wide at half its height in the cold, and 0.78 eV at 300 K. The two states' parabolas cross 1.4 eV up, which is the classical barrier to capture without light. Any error in HSE06's gap passes into these energies. Stiff modes rule the phonons' mean energy, and far softer ones the atoms' motion, so that Huang–Rhys factor can't be trusted. This isn't the light of a transition within Ce's own d or f shells, which wasn't calculated. This hybrid's light, as it's calculated here, wasn't checked against measurement.", "At a charge of −4 at least one starting structure didn't settle, or moved atoms too far out for this cell, and is left out. Where Ce has a partly filled d or f shell, its levels are less sure, since its starting structures and spins come from semilocal functionals, and a hybrid too can misplace such a shell. Spin–orbit coupling is left out, though it is strong in the f shell of Ce.", "In the study in r²SCAN, the last electron at a charge of −3 is bound hardly more deeply, if at all, than one that traps itself in the perfect crystal, which gains 1.38 eV with its self-interaction avoided. So it may belong or pass to the host, and that charge may not be stable. HSE06 often makes so wide a gap too narrow, by a few tenths of an eV or, in the widest, by over 2 eV, so levels may lie further from one edge or both than is given, and one just inside the true gap may be missed.", "The search can miss holes that are trapped on separate anions, and the hybrid was given a further start for them only where its notes say so, on one choice of atoms. So a state with several holes may lie lower than any here, by some tenths of an eV or more, which would move or add levels on the valence band's side."], "on DD-RSH-CAM": ["Our DFT code then relaxed the perfect cell and eleven of the defect's structures in DD-RSH-CAM, on the same lattice. The perfect cell's atoms moved by up to 0.05 Å, which gained 0.36 eV, and the defect's structures were given the same moves beforehand. The valence-band top and the gap of 7.46 eV are DD-RSH-CAM's by our DFT code for the crystal's own cell, whose atoms were relaxed likewise, but on a k-mesh and with its symmetry kept. That widened the gap by 0.04 eV. DD-RSH-CAM's share of exact exchange falls from 100% at short range to 30% at long range, which is the inverse of the crystal's electronic permittivity, and is half way between at 0.4 Å.", "At each structure's end our DFT code searched for a lower electronic state, with the net spin free. The atoms were held in that search, so it can miss a state that is lower only once they have moved. For the states that count it found none more than 0.03 eV lower.", "At a charge of 0 the defect was also relaxed from the structure and spin that it has in HSE06, which gave no clearly lower state that it holds tightly.", "With r²SCAN, VASP also relaxed the states that are stable or nearly so in a larger supercell, of 168 atoms whose images lie 13.9 Å apart, and corrected them likewise. That changed their energies by +0.06 eV at +1, +0.02 eV at 0, +0.02 eV at −1, +0.03 eV at −2 and 0.00 eV at −3. DD-RSH-CAM wasn't run in that cell, and its energies at those charges are given the same changes. Any other charge takes the change of the nearest one that was repeated without a trapped carrier. Where its own hole is spread and not trapped, that state takes the change of the one without it.", "As the Fermi level rises through the gap, the defect's charge goes from +4 to +1, then 0, then −1, then −3. (+4/+1) lies 0.47 eV above the valence-band top and 6.98 eV below the conduction-band bottom. It takes more than one electron at once (negative U), and there the charge +3 lies 0.28 eV higher and +2 lies 0.91 eV higher. (+1/0) lies 1.11 eV above the valence-band top and 6.35 eV below the conduction-band bottom. (0/−1) lies 2.93 eV above the valence-band top and 4.53 eV below the conduction-band bottom. (−1/−3) lies 6.14 eV above the valence-band top and 1.32 eV below the conduction-band bottom. It takes more than one electron at once (negative U), and there the charge −2 lies 0.40 eV higher.", "Counting from the valence-band top, the study from r²SCAN's energies, in HSE06's gap of 5.8 eV, has (+1/0) at 0.60 eV; (0/−1) at 2.65 eV; (−1/−3) at 5.07 eV. That study's energy at a charge of +1 isn't plain r²SCAN's, whose self-interaction tends to spread a carrier. The trapped hole's energy is taken from its orbital, as calculated in the same structure without that carrier.", "At a charge of 0, it has 4 N at 2.15 to 2.23 Å, where Si had 4 N at 1.69 to 1.73 Å, and lies 0.6 Å off the site, and one N atom has moved 1.3 Å away from the defect's site. At a charge of +1, with one unpaired electron and 77% of the atoms' spin on one N, it has 3 N at 2.11 to 2.21 Å, where Si had 4 N at 1.69 to 1.73 Å (of which 1 N is now 2.61 Å away), and lies 1.0 Å off the site, and one N atom has moved 1.2 Å away from the defect's site. At a charge of −1, with one unpaired electron and 99% of the atoms' spin on one Ce, it has 4 N at 2.29 to 2.48 Å and 1 C at 2.76 Å, where Si had 4 N at 1.69 to 1.73 Å and 1 C at 2.87 Å, and lies 0.9 Å off the site, and one N atom has moved 1.8 Å away from the defect's site. At a charge of −3, with one unpaired electron and 99% of the atoms' spin on one Ce, it has 4 N at 2.29 to 2.43 Å, where Si had 4 N at 1.69 to 1.73 Å, and lies 0.8 Å off the site, and one N atom has moved 1.7 Å away from the defect's site. At a charge of +4, it has 4 N at 2.07 to 2.51 Å, where Si had 4 N at 1.69 to 1.73 Å (of which 2 N are now 3.76 to 4.00 Å away), and lies 2.3 Å off the site, and one N atom has moved 1.4 Å off its site, and two N have formed a bond of 1.23 Å.", "The defect's own relaxation in DD-RSH-CAM gained 0.89 eV at +4, 0.35 eV at +3, 0.32 eV at +2, 0.27 eV at +1, 0.33 eV at 0, 0.20 eV at −1, 0.18 eV at −2, 0.19 eV at −3 and 0.45 eV at −4. With self-interaction taken out, the study in r²SCAN traps a hole 0.60 eV from the valence-band top, at a charge of +1. Methods can differ by half an eV or more on such a carrier, even on one structure.", "At a charge of 0 the defect can capture an electron from the conduction-band bottom, which frees 4.53 eV. The atoms then move, by 4.2 amu^½ Å in mass-weighted distance, and give 1.36 eV to phonons, so the emission peaks at 3.17 eV. Of that relaxation, 0.28 eV is the correction for the cell's size, mostly for the ions' polarisation beyond it. The motion and its forces are only those within the cell. By the forces that set off that motion, the phonons' mean energy is 95 meV. That makes the band 0.85 eV wide at half its height in the cold, and 0.87 eV at 300 K. The two states' parabolas cross 1.9 eV up, which is the classical barrier to capture without light. Any error in DD-RSH-CAM's gap passes into these energies. Stiff modes rule the phonons' mean energy, and far softer ones the atoms' motion, so that Huang–Rhys factor can't be trusted. This isn't the light of a transition within Ce's own d or f shells, which wasn't calculated. This hybrid's light, as it's calculated here, wasn't checked against measurement.", "At a charge of −4 at least one starting structure didn't settle, or moved atoms too far out for this cell, and is left out. Where Ce has a partly filled d or f shell, its levels are less sure, since its starting structures and spins come from semilocal functionals, and a hybrid too can misplace such a shell. Spin–orbit coupling is left out, though it is strong in the f shell of Ce.", "In the study in r²SCAN, the last hole at a charge of +4 is bound hardly more deeply, if at all, than one that traps itself in the perfect crystal, which gains 0.30 eV with its self-interaction avoided. So it may belong or pass to the host, and that charge may not be stable. In the study in r²SCAN, the last electron at a charge of −3 is bound hardly more deeply, if at all, than one that traps itself in the perfect crystal, which gains 1.38 eV with its self-interaction avoided. So it may belong or pass to the host, and that charge may not be stable.", "The search can miss holes that are trapped on separate anions, and the hybrid was given a further start for them only where its notes say so, on one choice of atoms. So a state with several holes may lie lower than any here, by some tenths of an eV or more, which would move or add levels on the valence band's side.", "At a charge of +4 it has moved so far that it is really an interstitial beside a vacancy.", "This Ce has no valence electron left to give once the defect's charge is 0, so at +4 the further holes are on the host's atoms."]}, "run_times": ["HSE06 single point, with a search for lower states, in our DFT code (84 atoms): 262 s on 8 vCPUs (AMD EPYC).", "HSE06 relaxation, with a search for lower states, in our DFT code (84 atoms): 236 s on 8 vCPUs (AMD EPYC).", "HSE06 band edges of the host in our DFT code (14 atoms): 15 s on 16 vCPUs (AMD EPYC).", "HSE06 relaxation of the host's own cell in our DFT code (14 atoms): 46 s on 8 vCPUs (Intel Xeon).", "HSE06 band edges of the host in our DFT code (14 atoms): 40 s on 8 vCPUs (AMD EPYC).", "HSE06 relaxation, with a search for lower states, in our DFT code, 12 runs (84 atoms): 22 to 58 s each on one H100.", "DD-RSH-CAM single point, with a search for lower states, in our DFT code (84 atoms): 283 s on 8 vCPUs (AMD EPYC).", "DD-RSH-CAM relaxation, with a search for lower states, in our DFT code (84 atoms): 471 s on 8 vCPUs (AMD EPYC).", "DD-RSH-CAM band edges of the host in our DFT code (14 atoms): 22 s on 16 vCPUs (AMD EPYC).", "DD-RSH-CAM relaxation of the host's own cell in our DFT code (14 atoms): 86 s on 8 vCPUs (AMD EPYC).", "DD-RSH-CAM band edges of the host in our DFT code (14 atoms): 120 s on 8 vCPUs (Intel Xeon).", "DD-RSH-CAM relaxation, with a search for lower states, in our DFT code, 12 runs (84 atoms): 29 to 115 s each on one H100.", "HSE06 single point, with a search for lower states, in our DFT code (84 atoms): 23 s on one H100.", "DD-RSH-CAM single point, with a search for lower states, in our DFT code (84 atoms): 78 s on one H100.", "HSE06 single point of a reference in our DFT code, 2 runs (1 to 2 atoms): 13 to 41 s each on 8 vCPUs (AMD EPYC).", "r²SCAN single point, with a search for lower states, in our DFT code, 5 runs (84 atoms): 35 to 233 s each on 8 vCPUs (AMD EPYC, Intel Xeon).", "r²SCAN single point of a reference in our DFT code, 2 runs (1 to 2 atoms): 3 to 9 s each on 8 vCPUs (AMD EPYC).", "G₀W₀ of the host in our DFT code (14 atoms): 20 s on 16 vCPUs (Intel Xeon).", "G₀W₀ of a doped supercell in our DFT code (84 atoms): 56 s on 16 vCPUs (Intel Xeon)."]}